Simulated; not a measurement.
{"formula": "Rb3NiO2", "space_group": "P4_2/mnm", "property": "dielectric response", "method": {"name": "r²SCAN+rVV10 finite displacements for the vibrations and the Born charges, by forces and Berry phases, and HSE06 perturbation theory for the electronic permittivity, at 0 K, in its magnetic order", "program": "dft", "known_error": "In our tests of this method on magnetic insulators in which HSE06 gave a value, most of them with a U, the electronic permittivity was typically 5% from the measured one (12 crystals, whose mean errors reached 10%), and the static one typically 7% (15, many measured at room temperature, whose mean errors reached 21%)."}, "notes": ["Perturbation theory here doesn't take r²SCAN with spin, so the electronic permittivity is HSE06's, on the same structure.", "The indices and the reflectance, at normal incidence, hold well below the gap and above the vibrations, and the polarisability is by Clausius and Mossotti's relation. A single permittivity is a mean over directions, and the single index and the reflectance follow from the mean electronic permittivity. The principal indices are listed lowest first, and the birefringence is their spread.", "Tensors have x along a and y in the plane of a and b, and a Born tensor is that of the atom at its site's listed position, with a row for each direction of the field. An element's sites are numbered in the structure's order.", "The listed frequencies are harmonic, at Γ and transverse, with each degenerate set given once. Stability away from Γ wasn't calculated.", "The remaining notes are on the crystal's structure and ground state.", "Without a U, the gap in r²SCAN+rVV10 of a compound with moments on an open d shell can be several times too narrow.", "r²SCAN+rVV10 can choose the wrong magnetic order, or give one to a crystal that really has none."], "caution": "Some of these results are doubtful; see the notes after them.", "structure": {"cell": {"a": 6.265, "c": 7.146}, "sites": [["Rb", "2a", 0, 0, 0], ["Rb", "4d", 0, 0.5, 0.25], ["Ni", "2b", 0, 0, 0.5], ["O", "4f", 0.3023, 0.3023, 0]], "relaxed_in": "r²SCAN+rVV10", "starting_structure": "a calculated one from the Materials Project"}, "values": {"static_permittivity": 12.5, "electronic_permittivity": 3.19, "ionic_permittivity": 9.33, "refractive_index": 1.79, "principal_refractive_indices": [1.764, 1.796, 1.796], "birefringence": 0.032, "reflectance_below_the_gap": 0.079, "electronic_polarisability_Å3_per_formula_unit": 14.1, "static_permittivity_tensor": [[13.5, 0, 0], [0, 13.5, 0], [0, 0, 10.6]], "electronic_permittivity_tensor": [[3.23, 0, 0], [0, 3.23, 0], [0, 0, 3.11]], "born_charges_e": [{"site": "Rb1", "mean": 1.33, "tensor": [[1.41, 0.35, 0], [0.35, 1.41, 0], [0, 0, 1.16]]}, {"site": "Rb2", "mean": 1.12, "tensor": [[1.1, 0.02, 0], [-0.02, 1.1, 0], [0, 0, 1.17]]}, {"site": "Ni", "mean": -0.24, "tensor": [[0.26, -1.97, 0], [-1.97, 0.26, 0], [0, 0, -1.24]]}, {"site": "O", "mean": -1.67, "tensor": [[-1.94, -0.96, 0], [-0.96, -1.94, 0], [0, 0, -1.13]]}], "infrared_active_frequencies_cm-1": [27, 52, 80, 96, 114, 125, 157, 204, 278, 674], "permittivity_that_each_adds": [4.36, 1.18, 0.03, 0.19, 1.08, 1.32, 0.6, 0.24, 0.08, 0.26], "other_optical_frequencies_cm-1": [46, 66, 75, 82, 98, 124, 127, 139, 180, 219, 237, 652, 667], "highest_polar_longitudinal_frequency_cm-1": 715}, "ground_state": {"method": "r²SCAN+rVV10", "program": "dft", "energy_above_hull_meV_per_atom": 0, "magnetic_order": "ferromagnetic", "kind_of_order_is_decided_in_this_method": false}, "notes_on_the_results": {"notes": ["Of the 9.33 that the ions add to the mean permittivity, 4.36 comes from the vibration at 27 cm⁻¹ (kinetic energy 92% Rb), 1.32 from that at 125 cm⁻¹ (52% Ni and 39% Rb) and 1.18 from that at 52 cm⁻¹ (91% Rb). The polar vibrations' mean frequency, weighted by what each adds and taken over inverse squares, is 38 cm⁻¹.", "The lowest optical vibration's kinetic energy is 92% Rb, and the highest one's 66% O and 34% Ni.", "Where the gap without exact exchange is narrow or closed, as it is here, HSE06's electronic permittivity can be far off.", "The structure's symmetry forbids piezoelectricity.", "For comparison, the crystal was relaxed again and calculated wholly in PBEsol, with a U of 6.2 eV on Ni, without dispersion forces. Its volume there is 0.4% larger. Its gap on the k-mesh is then 1.52 eV. That gives a mean electronic permittivity of 3.44 and no firm static one, with the lowest vibration at 22 cm⁻¹. That relaxation, and any run in PBEsol with phonons or Berry phases, count in this record's times, but not in its values.", "The remaining notes are on the crystal's structure and ground state.", "The magnetic order is undecided, since the lowest states are too close to rank with confidence.", "The gap depends on the order: in r²SCAN+rVV10 and on the same k-points, another state, with opposed spins and no net moment, has a gap that is 0.15 eV wider."]}, "run_times": {"this_property": ["r²SCAN+rVV10 finite-difference Γ-point phonons with their ground state, 2 runs (12 atoms, spin-polarised): 2.1 min (5×5×5 k-mesh) and 5.8 min (320 k-points) on 16 vCPUs (AMD EPYC).", "r²SCAN+rVV10 single point with Berry-phase polarisation, 10 runs (12 atoms, 6×6×6 k-mesh, spin-polarised): 12 to 55 s each on 16 vCPUs (AMD EPYC), summing to 5.2 min.", "HSE06 single point (12 atoms, 36 k-points, spin-polarised): 31 s on 16 vCPUs (AMD EPYC).", "HSE06 DFPT permittivity and Born charges with their ground state (12 atoms, 36 k-points, further k-points of its own for the field's response, spin-polarised): 3.7 min on 32 vCPUs (Intel Xeon).", "PBEsol+U single point, 2 runs (12 atoms, spin-polarised): 10 s (36 k-points) and 16 s (150 k-points) on 4 vCPUs (AMD EPYC).", "PBEsol+U relaxation (12 atoms, 36 k-points, spin-polarised, 5 steps): 17 s on 4 vCPUs (AMD EPYC).", "PBEsol+U single point with band energies (12 atoms, 150 k-points, bands at 42 k-points, spin-polarised): 9 s on 16 vCPUs (AMD EPYC).", "PBEsol+U single point with band energies (12 atoms, 150 k-points, bands at 3 k-points, spin-polarised): 17 s on 4 vCPUs (AMD EPYC).", "PBEsol+U DFPT Γ-point phonons, permittivity and Born charges with their ground state (12 atoms, 54 k-points, 96-point k-mesh for the field's response in a reduced basis, 360-point k-mesh for the sum of the electric susceptibility, spin-polarised): 4.3 min on 16 vCPUs (AMD EPYC).", "Together these used 6.9 vCPU-hours."]}}